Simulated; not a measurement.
{"formula": "Li2Tl2IrO6", "space_group": "C2/m", "property": "Mössbauer parameters", "of": {"nucleus": "193Ir"}, "method": {"name": "r²SCAN", "program": "dft", "known_error": "These runs use the DFT code's usual PAW data, as the ground state did."}, "notes": ["The hyperfine field rests on the calculated magnetic order, leaves out its orbital and dipolar parts, which can be as large, and isn't given as a value. It has hardly been tested at this nucleus, and may be several times off.", "Spin–orbit coupling is left out, which can move the gradients at and beside Tl and Ir. In our tests it moved some heavy elements' by next to nothing, and Bi's in Bi₂Se₃ by over half.", "The gradients are those of the magnetic state, whose order, uneven filling of the orbitals or slight distortion can give a site a gradient or an asymmetry that the structure's symmetry forbids.", "The gradient at Ir depends on how its open d shell is filled, which spin–orbit coupling, left out here, can change. In our tests on four salts of Fe with nearly degenerate d orbitals, the splittings were mostly 1.6 to 3 times too large.", "The remaining notes are on the crystal's structure and ground state.", "Without a U, r²SCAN can turn an insulating oxide or halide with moments into a metal.", "The magnetic orders were compared without spin–orbit coupling, which is strong on Ir, and can change which is lowest.", "r²SCAN can give a metal moments that are too large, or that the real one lacks, and can choose the wrong order."], "caution": "The crystal's structure or ground state is in some doubt; see the notes after the results.", "structure": {"cell": {"a": 5.807, "b": 10.039, "c": 5.071, "beta": 104.67}, "sites": [["Li", "4g", 0, 0.1241, 0], ["Tl", "4h", 0, 0.3363, 0.5], ["Ir", "2c", 0, 0, 0.5], ["O", "4i", 0.2271, 0, 0.2725], ["O", "8j", 0.1856, 0.1445, 0.7187]], "relaxed_in": "r²SCAN", "starting_structure": "a calculated one from the Alexandria database"}, "values": {"sites": {"Ir": {"isomer_shift_mm_per_s": -0.06, "quadrupole_splitting_mm_per_s": 1.8, "Vzz_1e21_V_per_m2": 11.2, "asymmetry": 0.5, "Vzz_axis": "at 74° to its shortest bond (to O)", "contact_hyperfine_field_T": null}}}, "ground_state": {"method": "r²SCAN", "program": "dft", "energy_above_hull_meV_per_atom": 66, "magnetic_order": "ferromagnetic", "kind_of_order_is_decided_in_this_method": false}, "notes_on_the_results": {"notes": ["The parameters are for atoms at rest. Velocities are for the γ ray of 73 keV. The splitting has the sign of eQVzz, for the ground level's tabulated quadrupole moment Q of +751 mb (Stone, IAEA, INDC(NDS)-0833, 2021).", "At Ir, a coarser mesh of k-points changes the quadrupole splitting by 0.24 mm/s.", "At Ir the calculation gives a contact hyperfine field of −28.0 T, counted as positive along the crystal's net spin moment.", "By Löwdin's projections in the DFT code, Ir's d orbitals hold 6.88 electrons, and dxy + dx²−y² − (dxz + dyz)/2 − dz² is +0.01, with z along the axis of Vzz. These counts move charge from anions to cations, so they compare only between sites with like neighbours, and to about 0.03 electron. A positive imbalance makes Vzz more positive, but uneven p orbitals, which aren't counted, often outweigh it.", "The isomer shift is against Ir metal, from the density at the nucleus by a straight line that is fitted to the measured shifts of 7 sites. So few sites make the known error itself unsure, and five of them are complex ions, which we calculated in salts of our own choice.", "The remaining notes are on the crystal's structure and ground state.", "The magnetic order is undecided, since the lowest states are too close to rank with confidence.", "The ground state's Fermi level lies about 0.3 eV below a gap of about 0.3 eV, with 1 hole between them for every 11 atoms."]}, "run_times": {"this_property": ["r²SCAN single point with electric field gradients (11 atoms, 1,452 k-points, spin-polarised): 41 s on 16 vCPUs (Intel Xeon).", "r²SCAN single point with electric field gradients on a coarser k-mesh as a check (11 atoms, 600 k-points, spin-polarised): 2.8 min on 4 vCPUs (Intel Xeon).", "r²SCAN single point (11 atoms, 600 k-points, spin-polarised): 70 s on 16 vCPUs (Intel Xeon).", "Together these used 41 vCPU-minutes."]}}